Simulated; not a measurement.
{"series": "Capture at the (-2/-3) level of La_Hf in Hf₀.₅Zr₀.₅O₂ in hafnia's polar orthorhombic form, with Hf and Zr in alternate (001) planes, alone and with a neighbouring defect", "what_changes": "the neighbour", "about": "These values are gathered from the members' own records, and the series may have further members that aren't given here. A pair of members is compared in the methods that have both. The methods disagree on it if two put it in opposite orders, each by more than any stated margin, and it's otherwise too close to tell if one is within that margin. Signs are counted likewise. A percentage is null where the mean size is within the margin. Agreement between methods doesn't show that they're right.", "quantities": [{"quantity": "the level above the valence band, in eV", "methods_and_checks": ["DFT, in supercells of 120 to 224 sites, with the screened hybrid HSE06, r²SCAN with 1/ε∞ of exact exchange (DD-r²SCAN), the middle-range hybrid HISS and plain r²SCAN. Each has its own band edges and its own curves, along the line between the two charges' minima. A small v is a vacancy. HSE06's levels passed their lab check, missing 55 measured ones, mostly in Si, Ge and GaN, by 0.13 eV on average (10% of the gap), while HISS's and r²SCAN's failed it. HSE06's differences within a host missed by 0.14 eV, nearly their own mean size, its only three in oxides were about 0.4 eV too shallow, and no gate oxide or silicon nitride was checked."], "members": [{"member": "La_Hf–v_O", "note": "It lies on site 2 of O's 4 kinds (2 Hf and 1 Zr at a mean 2.11 Å in the crystal).", "HSE06": 5.2, "DD-r²SCAN": 5.68, "HISS": 5.98, "r²SCAN": 4.4}, {"member": "C_O–La_Hf", "note": "-2 is never the stable charge. Its own record has further notes.", "HSE06": 3.69, "DD-r²SCAN": 4.17, "HISS": 4.47, "r²SCAN": 2.96}, {"member": "La_Hf–Mg_Hf", "note": "-2 is never the stable charge. Its own record has further notes.", "HSE06": 1.46, "DD-r²SCAN": 1.83, "HISS": 1.94, "r²SCAN": 0.81}, {"member": "La_Hf–Si_Hf", "note": "-2 is never the stable charge. Its own record has further notes.", "HSE06": 5.11, "DD-r²SCAN": 5.67, "HISS": 5.93, "r²SCAN": 4.41}, {"member": "La_Hf–Ti_Hf", "note": "Its own record has further notes.", "HSE06": 5.23, "DD-r²SCAN": 5.53, "HISS": 5.81, "r²SCAN": 4.35}, {"member": "La_Hf–Sr_Hf", "note": "-2 is never the stable charge. Its own record has further notes.", "HSE06": 1.14, "DD-r²SCAN": 1.51, "HISS": 1.6, "r²SCAN": 0.5}, {"member": "La_Hf–Ta_Hf", "note": "Its own record has further notes.", "HSE06": 5.2, "DD-r²SCAN": 5.53, "HISS": 5.81, "r²SCAN": 4.43}, {"member": "La_Hf–W_Hf", "note": "-3 is never the stable charge.", "HSE06": 5.05, "DD-r²SCAN": 5.48, "HISS": 5.93, "r²SCAN": 4.08}], "agreement": {"margin": 0.03, "all methods": {"on_each_member's_sign": {"agree": 8, "disagree": 0}, "on_each_pair's_order": {"agree": 19, "disagree": 4, "too_close_to_tell": 5}}, "DD-r²SCAN against HSE06": {"on_each_member's_sign": {"agree": 8, "disagree": 0}, "on_each_pair's_order": {"agree": 22, "too_close_to_tell": 4}, "mean_difference": 0.415, "mean_absolute_difference_as_percent_of_the_mean_size": 10.3, "mean_absolute_difference_in_changes_between_members_as_percent_of_their_mean_size": 5.7}, "HISS against HSE06": {"on_each_member's_sign": {"agree": 8, "disagree": 0}, "on_each_pair's_order": {"agree": 20, "disagree": 4, "too_close_to_tell": 4}, "mean_difference": 0.674, "mean_absolute_difference_as_percent_of_the_mean_size": 16.8, "mean_absolute_difference_in_changes_between_members_as_percent_of_their_mean_size": 10.4}, "r²SCAN against HSE06": {"on_each_member's_sign": {"agree": 8, "disagree": 0}, "on_each_pair's_order": {"agree": 22, "disagree": 1, "too_close_to_tell": 5}, "mean_difference": -0.768, "mean_absolute_difference_as_percent_of_the_mean_size": 19.1, "mean_absolute_difference_in_changes_between_members_as_percent_of_their_mean_size": 7.3}}}, {"quantity": "the mean of the two charges' relaxation energies, in eV", "methods_and_checks": ["DFT, in supercells of 120 to 224 sites, with the screened hybrid HSE06, r²SCAN with 1/ε∞ of exact exchange (DD-r²SCAN), the middle-range hybrid HISS and plain r²SCAN. Each has its own band edges and its own curves, along the line between the two charges' minima. A small v is a vacancy. These missed their lab check: 20 in HSE06, mostly in GaN, were too large by 0.17 eV on average (53% of their mean), as an offset and not a factor, though changes within a host were good to 28%."], "members": [{"member": "La_Hf–v_O", "note": "It lies on site 2 of O's 4 kinds (2 Hf and 1 Zr at a mean 2.11 Å in the crystal).", "HSE06": 0.77, "DD-r²SCAN": 0.78, "HISS": 0.82, "r²SCAN": 0.68}, {"member": "C_O–La_Hf", "note": "-2 is never the stable charge. Its own record has further notes.", "HSE06": 0.93, "DD-r²SCAN": 0.95, "HISS": 1.0, "r²SCAN": 0.86}, {"member": "La_Hf–Mg_Hf", "note": "-2 is never the stable charge. Its own record has further notes. r²SCAN's rests on an extended curve.", "HSE06": 1.44, "DD-r²SCAN": 1.5, "HISS": 1.64, "r²SCAN": 1.14}, {"member": "La_Hf–Si_Hf", "note": "-2 is never the stable charge. Its own record has further notes.", "HSE06": 1.18, "DD-r²SCAN": 1.25, "HISS": 1.34, "r²SCAN": 1.0}, {"member": "La_Hf–Ti_Hf", "note": "Its own record has further notes. r²SCAN's rests on an extended curve.", "DD-r²SCAN": 1.0, "HISS": 1.1, "r²SCAN": 0.73}, {"member": "La_Hf–Sr_Hf", "note": "-2 is never the stable charge. Its own record has further notes. r²SCAN's rests on an extended curve.", "HSE06": 1.39, "DD-r²SCAN": 1.47, "HISS": 1.64}, {"member": "La_Hf–Ta_Hf", "note": "Its own record has further notes. r²SCAN's rests on an extended curve.", "HSE06": 0.76, "DD-r²SCAN": 0.81, "HISS": 0.82, "r²SCAN": 0.67}, {"member": "La_Hf–W_Hf", "note": "-3 is never the stable charge. HSE06's, DD-r²SCAN's, HISS's and r²SCAN's rest on an extended curve.", "HSE06": 1.31, "DD-r²SCAN": 1.37, "HISS": 1.43}]}, {"quantity": "the classical barrier to capturing an electron, in eV, where the level is in the gap and the curves give one under 2.5", "methods_and_checks": ["DFT, in supercells of 120 to 224 sites, with the screened hybrid HSE06, r²SCAN with 1/ε∞ of exact exchange (DD-r²SCAN), the middle-range hybrid HISS and plain r²SCAN. Each has its own band edges and its own curves, along the line between the two charges' minima. A small v is a vacancy. These missed their lab check: half of 16 in HSE06 were 0.12 to 2.3 eV where the measured activation energy is under 0.09, so a high one doesn't show that the real capture is slow."], "members": [{"member": "La_Hf–v_O", "note": "It lies on site 2 of O's 4 kinds (2 Hf and 1 Zr at a mean 2.11 Å in the crystal).", "HSE06": 0.04, "DD-r²SCAN": 0.0, "HISS": 0.03}, {"member": "C_O–La_Hf", "note": "-2 is never the stable charge. Its own record has further notes."}, {"member": "La_Hf–Mg_Hf", "note": "-2 is never the stable charge. Its own record has further notes."}, {"member": "La_Hf–Si_Hf", "note": "-2 is never the stable charge. Its own record has further notes.", "HSE06": 0.08, "DD-r²SCAN": 0.05}, {"member": "La_Hf–Ti_Hf", "note": "Its own record has further notes. r²SCAN's rests on an extended curve.", "HSE06": 0.08, "DD-r²SCAN": 0.0, "HISS": 0.03}, {"member": "La_Hf–Sr_Hf", "note": "-2 is never the stable charge. Its own record has further notes."}, {"member": "La_Hf–Ta_Hf", "note": "Its own record has further notes.", "HSE06": 0.04, "DD-r²SCAN": 0.0, "HISS": 0.0}, {"member": "La_Hf–W_Hf", "note": "-3 is never the stable charge. HSE06's, DD-r²SCAN's, HISS's and r²SCAN's rest on an extended curve.", "DD-r²SCAN": 0.07}]}, {"quantity": "the classical barrier to capturing a hole, in eV, where the level is in the gap and the curves give one under 2.5", "methods_and_checks": ["DFT, in supercells of 120 to 224 sites, with the screened hybrid HSE06, r²SCAN with 1/ε∞ of exact exchange (DD-r²SCAN), the middle-range hybrid HISS and plain r²SCAN. Each has its own band edges and its own curves, along the line between the two charges' minima. A small v is a vacancy. These missed their lab check: half of 16 in HSE06 were 0.12 to 2.3 eV where the measured activation energy is under 0.09, so a high one doesn't show that the real capture is slow."], "members": [{"member": "La_Hf–v_O", "note": "It lies on site 2 of O's 4 kinds (2 Hf and 1 Zr at a mean 2.11 Å in the crystal). HSE06's is over 2.5."}, {"member": "C_O–La_Hf", "note": "-2 is never the stable charge. Its own record has further notes."}, {"member": "La_Hf–Mg_Hf", "note": "-2 is never the stable charge. Its own record has further notes. HSE06's, DD-r²SCAN's, HISS's and r²SCAN's rest on an extended curve.", "HSE06": 0.02, "DD-r²SCAN": 0.09, "HISS": 0.05, "r²SCAN": 0.0}, {"member": "La_Hf–Si_Hf", "note": "-2 is never the stable charge. Its own record has further notes. HSE06's is over 2.5."}, {"member": "La_Hf–Ti_Hf", "note": "Its own record has further notes. HSE06's is over 2.5."}, {"member": "La_Hf–Sr_Hf", "note": "-2 is never the stable charge. Its own record has further notes. HSE06's, DD-r²SCAN's, HISS's and r²SCAN's rest on an extended curve.", "HSE06": 0.0, "DD-r²SCAN": 0.01, "HISS": 0.0, "r²SCAN": 0.06}, {"member": "La_Hf–Ta_Hf", "note": "Its own record has further notes. HSE06's is over 2.5."}, {"member": "La_Hf–W_Hf", "note": "-3 is never the stable charge. HSE06's is over 2.5."}]}]}